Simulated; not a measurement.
{"property": "capture of carriers at a defect's level", "host": "Hf₀.₅Zr₀.₅O₂ in hafnia's polar orthorhombic form, with Hf and Zr in alternate (001) planes", "formula": "HfZrO4", "space_group": "Pc", "defect": "C on a site of O next to La on a site of Zr", "symbol": "C_O–La_Zr", "level": "(+3/+2)", "method": "Every value is calculated by DFT, and not measured, in our plane-wave PAW DFT code. Each is under its method's name: the screened hybrid HSE06; DD-r²SCAN, which is r²SCAN with a share of 1/ε∞ = 0.205 of unscreened exact exchange; the middle-range hybrid HISS; or plain r²SCAN, whose gap is too narrow. The cell has 144 sites, on r²SCAN's lattice, with one mean-value k-point and smooth cutoffs centred on 510 eV (HSE06 and HISS) and 540 eV (DD-r²SCAN and r²SCAN). Each charge's start came from a search of many sites, shapes and spins in r²SCAN and HSE06, on an earlier build. HSE06 relaxed those starts. To find two states that a downhill path joins, one charge's structure is then given the other charge and relaxed. Each method relaxed both states at those spins, and followed each along the line through the minima, with closed shells kept unpolarised. Lower electronic states were searched for at both minima's structures, and not at the other points. The points take a looser SCF tolerance than the default, which moved a test's energy by under 0.2 meV. Where the carrier leaves its orbital on the defect, the difference of the two curves is extended as a straight line. Levels have Kumagai and Oba's correction (Phys. Rev. B 89, 195205), and count from that method's own band edges. The ions beyond the cell are added, as a second vibration that a point charge displaces, to the relaxation energies, Huang–Rhys factors, light, barriers and cross-sections. Cross-sections follow Alkauskas, Yan and Van de Walle (Phys. Rev. B 90, 075202), on each method's anharmonic curves. All take HSE06's electron–phonon coupling with the bands within 26 meV of the edge, uncorrected for the cell's charge, and a point charge's Sommerfeld factor at HSE06's harmonic mean mass. That analysis is by our own code. There is no spin–orbit coupling, dispersion term, vibrational entropy or narrowing of the gap by vibrations.", "lab_check": {"result": "This kind missed most of the marks that were set before it was compared with measurements. Only its levels passed. The figures are HSE06's, mostly for Si, Ge and GaN, and no gate oxide or silicon nitride was checked.", "levels": "Passed in HSE06 and DD-r²SCAN, and missed in the other two. 55 of 57 were found, and missed by 0.13 eV on average (10% of the gap), and by up to 0.67. DD-r²SCAN's missed by 0.13, HISS's by 0.18 and r²SCAN's by 0.28. Differences within a host missed by 0.14 eV, which is 90% of their mean size, though those over 0.2 eV had the right sign in 93% of pairs. The only three in oxides (Ga₂O₃ and ZnO) were all about 0.4 eV too shallow (34 to 71% of their depth). HSE06's gaps of GaN and AlN are 8% too narrow, and the other hybrids' 5 to 16% too wide. Oxides' gaps may be further off.", "relaxation_energies": "Missed. 20 were too large by 0.17 eV on average (53% of the measured mean), as an offset and not a factor, and the other hybrids' were larger still. In GaN about 0.07 eV of that comes from how the measured ones are defined. Changes within a host were good to 28%, and those over 0.1 eV had the right sign in 96% of pairs. Ten phonon energies were 37% too low, largely as they leave out the ions beyond the cell.", "light": "Missed. All 16 energies were too low, by 0.45 eV on average (17%; DD-r²SCAN's missed by 12% and HISS's by 11%) and by up to 1.3 in ZnO, though changes over 0.2 eV within a host all had the right sign. Ten widths in GaN were within 11% on average, but their order was unreliable.", "cross_sections": "Missed badly. 30 of 44 got a value. The 16 that release under three times their relaxation energy were off by a median factor of 10, and by up to 10⁵. The other 14 were off by a median factor of about 6,000, and by up to 10¹⁰ or more, nearly all too low, as were all 7 at attractive centres.", "barriers": "Missed. The cross-sections' own had a value for only 11, which missed by 0.02 eV on average, or as much as their size. Of the 16 classical barriers on the curves, 8 were under 0.1 eV, and the rest were 0.12 to 2.3 eV. So a high barrier or a small cross-section here doesn't show that the real capture is slow."}, "known_error": "A random sample, of 69 levels of 25 defects, was repeated in HSE06 in a cell about twice as large, at one k-point. In gaps over 2 eV the levels moved by 0.3% of the gap on average, the relaxation energies by 1.5% of their mean and the barriers by 5% of theirs. In narrower gaps those were 1.3%, 7% and 27%, the last mostly in a few cases. Cross-sections typically moved under twofold, but at worst by over 10⁵ (in Ge). By the later, fuller set of those repeats, about one in nine distances between the minima, and one in seven Huang–Rhys factors, moved by 10% or more. Searching 26 crossings in all coordinates changed their barriers by about 20% of their mean, and lowered 5 by over 0.1 eV. In a small cell, VASP's HSE06 repeated 172 sums of the two relaxation energies to 0.3% of their mean in the wider gaps, and to 0.5% in the narrower. In one more it ended in another electronic state, and was 55% higher. A barrier that rests on an extended curve is rough. Searching 61 defects again, with three times the random moves, found a lower state at 7 of their 183 stable charges (4%).", "definitions": "Q is the mass-weighted distance along the straight line from the higher charge's minimum (x = 0) to the lower's (x = 1). A charge's relaxation energy is its energy at the other's structure above its own minimum. Its phonon energy is from the cell's curvature along Q about that minimum, and its Huang–Rhys factor counts the phonons in its relaxation. A barrier on the curves is the least classical energy at which the two states meet, with the carrier at its band's edge. Tunnelling or a crossing off the line can make a real activation energy far lower, and a repulsive centre's field adds to it. Marcus's is (released − λ)²/4λ, for the mean relaxation energy λ, where the two are within twofold. A capture is inverted if it releases more than the final charge's relaxation energy. Light's energies are vertical ones, between the level and that band's edge. They're given where they lie in the gap and both charges keep the carrier on the defect, and don't show that it glows. A width is at half height, for a Gaussian. It takes one vibration along the line for all those in the cell, and so is narrower than they would give wherever soft and stiff ones both take part. A cross-section is for direct capture by many phonons alone, into one final structure, and is the coefficient over √(3kT/m), with the density-of-states mass. It leaves out capture through excited or hydrogen-like states, other vibrations, Auger capture and light, so a real one can be far larger. The carrier is taken to be in its band, though many oxides trap holes by themselves. A host's atom between the sites, with an empty site beside it, has sometimes just swung aside by about 1 Å, with its bonds whole. A small v is a vacancy.", "notes_with_values_in_HSE06_unless_they_name_another_method": ["In this host HSE06 traps a hole with no defect, about 0.35 eV from its band's edge. So a defect binds one only by as much as its level is deeper than that.", "Some of these results are doubtful; see the notes after them."], "band_gap_eV": {"HSE06": 5.62, "DD-r²SCAN": 6.33, "HISS": 6.49, "r²SCAN": 4.47}, "level_above_valence_band_eV": {"HSE06": 2.52, "DD-r²SCAN": 2.77, "HISS": 3.03, "r²SCAN": 1.67}, "distance_between_the_minima_u½Å": {"HSE06": 3.17, "DD-r²SCAN": 3.13, "HISS": 3.2, "r²SCAN": 3.02}, "longest_move_of_an_atom_Å": {"HSE06": 0.19, "DD-r²SCAN": 0.19, "HISS": 0.2, "r²SCAN": 0.18}, "part_of_each_relaxation_energy_from_ions_beyond_the_cell_eV": 0.29, "states": [{"charge": 3, "net_spin_μB": 0, "structure_in_HSE06": "One C lies between the sites, with 2 O at 1.28 to 1.30 Å, 1 Hf at 2.28 Å and 2 Zr at 2.66 to 2.73 Å. One La lies on a 7-fold site of Zr, with 7 O at 2.18 to 2.84 Å. A 4-fold site of O is empty, 1.70 Å from the C and 2.33 Å from the La. Those two atoms are 3.35 Å apart.", "relaxation_energy_eV": {"HSE06": 1.42, "DD-r²SCAN": 1.47, "HISS": 1.57, "r²SCAN": 1.28}, "phonon_energy_meV": {"HSE06": 30, "DD-r²SCAN": 31, "HISS": 31, "r²SCAN": 30}, "Huang_Rhys_factor": {"HSE06": 41.0, "DD-r²SCAN": 41.0, "HISS": 44.0, "r²SCAN": 36.0}}, {"charge": 2, "net_spin_μB": 1, "structure_in_HSE06": "One C lies between the sites, with 2 O at 1.38 Å, 1 Hf at 2.27 Å and 2 Zr at 2.37 to 2.76 Å. One La lies on a 7-fold site of Zr, with 7 O at 2.20 to 2.89 Å. A 4-fold site of O is empty, 1.55 Å from the C and 2.30 Å from the La. Those two atoms are 3.20 Å apart.", "relaxation_energy_eV": {"HSE06": 1.44, "DD-r²SCAN": 1.49, "HISS": 1.59, "r²SCAN": 1.32}, "phonon_energy_meV": {"HSE06": 34, "DD-r²SCAN": 35, "HISS": 36, "r²SCAN": 33}, "Huang_Rhys_factor": {"HSE06": 37.0, "DD-r²SCAN": 38.0, "HISS": 40.0, "r²SCAN": 35.0}}], "electron_capture": {"reaction": "C_O–La_Zr(+3) + e⁻ → C_O–La_Zr(+2)", "centre": "attractive", "energy_released_eV": {"HSE06": 3.1, "DD-r²SCAN": 3.56, "HISS": 3.47, "r²SCAN": 2.8}, "barrier_rests_on_an_extended_curve_in": "HSE06, DD-r²SCAN, HISS and r²SCAN", "Marcus's_barrier_eV": {"HSE06": 0.49, "DD-r²SCAN": 0.73, "HISS": 0.56, "r²SCAN": 0.43}, "emitted_light_eV": {"HSE06": 1.66, "DD-r²SCAN": 2.07, "HISS": 1.88, "r²SCAN": 1.48}, "its_width_at_0_K_eV": {"HSE06": 0.54, "DD-r²SCAN": 0.56, "HISS": 0.57, "r²SCAN": 0.53}, "absorbed_light_that_frees_the_carrier_eV": {"HSE06": 4.52, "DD-r²SCAN": 5.03, "HISS": 5.03, "r²SCAN": 4.07}, "doubts_on_the_cross_section": "With the coupling at C_O–La_Zr(+3) instead, HSE06 gives 7.6e-21 cm². An attractive centre often captures much faster through its hydrogen-like states.", "direct_multiphonon_cross_section_at_300_K_cm²": {"HSE06": 2.6e-19, "DD-r²SCAN": 6.4e-22, "HISS": 3.6e-20, "r²SCAN": 3.3e-18}, "its_range_among_the_hybrids_in_decades": 2.6, "in_HSE06": {"coupling_eV_per_u½Å": 0.033, "coupling_taken_at": "C_O–La_Zr(+2)", "Sommerfeld_factor_at_300_K": 28.0, "coefficient_at_300_K_cm³_per_s": 2.2e-12, "cross_section_cm²": {"150 K": 4e-20, "450 K": 2.1e-18}, "its_activation_energy_near_300_K_eV": 0.11}}, "hole_capture": {"reaction": "C_O–La_Zr(+2) + h⁺ → C_O–La_Zr(+3)", "centre": "repulsive", "energy_released_eV": {"HSE06": 2.52, "DD-r²SCAN": 2.77, "HISS": 3.03, "r²SCAN": 1.67}, "barrier_on_the_curves_eV": {"r²SCAN": 0.04}, "Marcus's_barrier_eV": {"HSE06": 0.21, "DD-r²SCAN": 0.28, "HISS": 0.33, "r²SCAN": 0.03}, "emitted_light_eV": {"HSE06": 1.1, "DD-r²SCAN": 1.3, "HISS": 1.46, "r²SCAN": 0.39}, "its_width_at_0_K_eV": {"HSE06": 0.56, "DD-r²SCAN": 0.58, "HISS": 0.59}, "absorbed_light_that_frees_the_carrier_eV": {"HSE06": 3.96, "DD-r²SCAN": 4.26, "HISS": 4.62, "r²SCAN": 2.99}, "doubts_on_the_cross_section": "With the coupling at C_O–La_Zr(+2) instead, HSE06 gives 2.4e-21 cm².", "direct_multiphonon_cross_section_at_300_K_cm²": {"HSE06": 6.3e-20, "DD-r²SCAN": 7.5e-21, "HISS": 1.8e-21, "r²SCAN": 1.2e-17}, "its_range_among_the_hybrids_in_decades": 1.5, "in_HSE06": {"coupling_eV_per_u½Å": 0.046, "coupling_taken_at": "C_O–La_Zr(+3)", "Sommerfeld_factor_at_300_K": 0.00048, "coefficient_at_300_K_cm³_per_s": 4.6e-13, "cross_section_cm²": {"150 K": 1.6e-21, "450 K": 5.9e-19}, "its_activation_energy_near_300_K_eV": 0.14}}, "agreement_between_methods": {"the_level_lies": {"in the gap's lower half": "HSE06, DD-r²SCAN, HISS and r²SCAN"}, "the_lower_barrier_on_the_curves_is": {"the hole's": "HSE06, DD-r²SCAN, HISS and r²SCAN"}, "the_electron's_capture_is": {"inverted": "HSE06, DD-r²SCAN, HISS and r²SCAN"}, "the_hole's_capture_is": {"inverted": "HSE06, DD-r²SCAN, HISS and r²SCAN"}, "range_of_λ_among_the_hybrids_as_percent_of_its_mean": 10}, "atoms_in_HSE06": {"orbital_that_takes_the_carrier": "By Löwdin's projections at x = 0.5 and one k-point, which can make like atoms differ, it has 44% on C1 (mostly p), 11% on O1 (mostly p), 10% on Zr1 (mostly d), 8% on O2 (mostly p) and 8% on Hf1 (mostly d), and 2% on the half of the atoms that is furthest from the defect.", "bonds_and_near_distances_that_change_most_Å_from_+3_to_+2": ["Zr1–C1 2.661 → 2.366", "Hf3–O2 2.466 → 2.275", "Hf1–O1 2.451 → 2.306", "Hf4–O8 2.205 → 2.102", "O1–C1 1.283 → 1.376", "O2–C1 1.297 → 1.379"], "columns": "atom | place at x = 0, in Å from the defect's middle | move to x = 1, in Å | moments at x = 0 and 1, in μB | Bader charges likewise", "nearest_atoms": ["C1 | -0.12 1.57 -0.24 | -0.12 -0.14 0.05 | 0.00 0.43 | 1.14 0.53", "La1 | 0.67 -1.52 0.78 | -0.04 0.02 0.00 | 0.00 0.01 | 2.19 2.19", "O1 | 1.05 2.01 0.07 | -0.03 -0.08 -0.04 | 0.00 0.11 | -1.31 -1.29", "O2 | -1.08 2.40 0.04 | -0.07 0.07 -0.14 | 0.00 0.10 | -1.35 -1.31", "O3 | 1.42 -3.37 -0.10 | 0.00 0.03 0.00 | 0.00 0.00 | -1.34 -1.35", "Hf1 | 0.99 0.93 -2.13 | -0.03 0.05 0.06 | 0.00 0.12 | 2.67 2.67", "O4 | 2.02 -0.22 2.09 | -0.02 -0.01 0.01 | 0.00 0.00 | -1.37 -1.37", "O5 | -0.13 -2.43 2.82 | -0.01 -0.04 0.00 | 0.00 0.00 | -1.36 -1.36", "O6 | -1.37 -2.39 -0.08 | 0.00 -0.01 -0.02 | 0.00 0.00 | -1.36 -1.36", "O7 | -0.72 -0.07 -2.93 | -0.01 0.01 0.00 | 0.00 0.01 | -1.41 -1.41", "Hf2 | -1.89 -1.56 -1.88 | 0.00 0.02 -0.01 | 0.00 0.00 | 2.74 2.74", "O8 | -0.82 0.02 1.97 | -0.02 -0.07 0.14 | 0.00 0.03 | -1.39 -1.38", "O9 | 2.14 -0.14 -0.68 | 0.01 -0.04 0.01 | 0.00 0.00 | -1.39 -1.39", "O10 | -3.06 -0.38 -0.53 | 0.04 0.02 0.00 | 0.00 0.00 | -1.39 -1.39", "Zr1 | -2.40 0.89 0.95 | 0.14 0.03 -0.01 | 0.00 0.09 | 2.70 2.67", "Hf3 | -1.83 3.71 -1.91 | 0.02 -0.01 0.02 | 0.00 0.02 | 2.78 2.79", "Hf4 | -1.82 -1.41 3.32 | -0.01 -0.03 0.04 | 0.00 0.01 | 2.78 2.78"]}, "curves_in_HSE06": {"columns": "x | Q in u½Å | the cell's energy in eV above its own minimum, of C_O–La_Zr(+3) | of C_O–La_Zr(+2). Brackets mark a point that the curve leaves out, as one charge's electrons are changing their state there or before it, and a dash one that wasn't obtained.", "points": ["-1.56 | -4.95 | 2.610 | –", "-1.15 | -3.65 | 1.405 | –", "-0.75 | -2.39 | 0.599 | (2.882)", "-0.36 | -1.13 | 0.136 | 1.942", "0.00 | 0.00 | 0.000 | 1.153", "0.25 | 0.79 | 0.068 | 0.684", "0.50 | 1.59 | 0.275 | 0.319", "0.75 | 2.38 | 0.628 | 0.083", "1.00 | 3.17 | 1.134 | 0.000", "1.33 | 4.21 | 2.033 | 0.157", "1.64 | 5.19 | 3.123 | 0.617", "1.94 | 6.16 | 4.421 | 1.417", "2.25 | 7.14 | (5.919) | 2.619"]}, "host_crystal": {"primitive_cell_Å": ["0.0000 5.0511 0.0000", "-0.0077 0.0000 5.0781", "5.2654 0.0000 -0.0080"], "supercell_matrix": [[-2, 1, -1], [1, -2, -1], [-1, -2, 1]], "nearest_image_Å": 12.5, "means_over_directions_in_r²SCAN": {"optical_permittivity": 4.88, "static_permittivity": 23.6, "mean_longitudinal_optical_phonon_meV": 83}, "masses_of_one_band_and_valley_in_HSE06": {"electron": {"density_of_states": 1.8, "harmonic_mean": 1.8}, "hole": {"density_of_states": 2.5, "harmonic_mean": 1.7}}}, "notes_on_the_results": {"notes_with_values_in_HSE06_unless_they_name_another_method": ["This C_O–La_Zr(+3) lies 0.51 eV above the lowest that was found at that charge, and so is metastable. The level between the two charges' lowest states is at 3.03 eV from the valence band's edge.", "In C_O–La_Zr(+3), C has left its site.", "In C_O–La_Zr(+2), C has left its site.", "C_O–La_Zr(+2) is never the lowest charge (a negative U), by at least 0.10 eV: +3 and +1 are equal at 2.93 eV from the valence band's edge."]}, "run_times": ["HSE06 relaxation and search for lower electronic states in our DFT code, 4 runs (144 atoms): 30 to 50 s each on one H100.", "HSE06 in our DFT code: both charges' relaxations, the points of both curves, and the searches for lower electronic states (144 atoms): 234 s on one H100.", "HSE06 relaxation of the perfect supercell, and band edges in the primitive cell, in our DFT code (144 atoms): 24 s on one H200.", "HSE06 electron–phonon couplings with the band edges in our DFT code (144 atoms): 153 s on one H100.", "DD-r²SCAN in our DFT code: both charges' relaxations, the points of both curves, and the searches for lower electronic states (144 atoms): 257 s on one H100.", "DD-r²SCAN relaxation of the perfect supercell, and band edges in the primitive cell, in our DFT code (144 atoms): 24 s on one H200.", "HISS in our DFT code: both charges' relaxations, the points of both curves, and the searches for lower electronic states (144 atoms): 307 s on one H100.", "HISS relaxation of the perfect supercell, and band edges in the primitive cell, in our DFT code (144 atoms): 34 s on one H200.", "r²SCAN in our DFT code: both charges' relaxations, the points of both curves, and the searches for lower electronic states (144 atoms): 1,059 s on 32 vCPUs (Intel Xeon 6975P-C).", "r²SCAN relaxation of the perfect supercell, and band edges in the primitive cell, in our DFT code (144 atoms): 17 s on 32 vCPUs (AMD EPYC)."]}